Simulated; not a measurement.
{"formula": "Y2Ge2O7", "space_group": "P4_32_12", "property": "lattice thermal conductivity", "of": {"temperature_K": 600}, "method": {"name": "the phonons' Boltzmann equation with three-phonon, four-phonon and isotope scattering, and wave-like tunnelling between branches, on forces from r²SCAN", "program": "The DFT code, phono3py 4.13 and FourPhonon 1.3, with our own scripts for the force constants", "known_error": "In our test of r²SCAN near 300 K on 7 crystals with such strongly damped phonons, it was typically a factor of 1.4 from the measured value, and mostly too low."}, "notes": ["The conductivity is a mean over directions, for the perfect lattice as it is at 0 K, whether or not that survives to this temperature.", "The force constants were fitted to the forces in 36 randomly displaced supercells, with Born charges found by perturbation theory with r²SCAN.", "The strongest bonds set the cubic forces' share, which says little of a loosely held atom.", "The carriers' medians are weighted by the heat that each mode carries, and that of the free path needn't be the product of the other two. These medians follow whichever modes still carry the heat, so more scattering can raise them.", "Branches are counted from the lowest at each wavevector.", "The phonons' mesh has 75 wavevectors, and a listed mode's share of the heat is that of all its equivalent wavevectors together. The modes nearest Γ also stand for the longer waves that the mesh misses, so their shares, and those of the lowest frequencies, depend on the mesh. The four-phonon rates are sampled at random, so the lifetime and share of a mode that is scattered mostly that way can be far off.", "Tunnelling between branches is in the conductivity, and is left out of the shares of the heat and of the medians. Tunnelling isn't calculated again for any figure in grains, with one isotope or without four-phonon scattering.", "The grains' walls are taken to scatter every phonon.", "Wavevectors q are in the reciprocal axes of the conventional cell.", "The remaining notes are on the crystal's structure and ground state.", "A real form can lie above another if it is made at high pressure or temperature. DFT can also misrank two forms, as r²SCAN puts rutile above anatase, and hcp Co above bcc.", "The gap in r²SCAN is typically 20 to 30% too narrow, by our tests."], "caution": "Some of these results are doubtful; see the notes after them.", "values": {"conductivity_W_per_m_K": 2.5, "conductivity_by_axis_W_per_m_K": {"a": 2.4, "b": 2.4, "c": 2.7}, "isotopically_pure_conductivity_W_per_m_K": 2.5, "conductivity_in_100_nm_grains_W_per_m_K": 2.1, "lattice_thermal_diffusivity_mm2_per_s": 0.88, "isochoric_heat_capacity_MJ_per_m3_K": 2.89, "heat_carriers": {"median_free_path_nm": 18, "median_speed_km_per_s": 2.9, "median_lifetime_ps": 4.7, "percent_of_heat_capacity_that_carries_half_the_heat": 0.49}, "frequency_below_which_heat_is_carried_cm-1": {"50%": 61, "90%": 131}, "percent_of_heat_by_frequency_cm-1": {"0 to 50": 34, "50 to 75": 37, "75 to 100": 15, "100 to 125": 4, "125 to 150": 2, "150 to 175": 2, "175 to 200": 1, "200 to 225": 1, "over 225": 5}, "percent_of_heat_by_branch": {"1": 28, "2": 31, "3": 10, "4": 5, "5": 10, "6": 2, "7 to 132": 15}, "modes_that_carry_the_most_heat": [{"branch": 2, "at": "q = (1/5, 0, 0)", "equivalent_wavevectors": 4, "frequency_cm-1": 32, "speed_km_per_s": 3.2, "lifetime_ps": 27, "percent_of_heat": 11.5}, {"branch": 1, "at": "q = (1/5, 0, 1/3)", "equivalent_wavevectors": 8, "frequency_cm-1": 40, "speed_km_per_s": 2.9, "lifetime_ps": 12, "percent_of_heat": 6.8}, {"branch": 1, "at": "q = (1/5, 0, 0)", "equivalent_wavevectors": 4, "frequency_cm-1": 29, "speed_km_per_s": 2.9, "lifetime_ps": 17, "percent_of_heat": 6.1}, {"branch": 2, "at": "q = (1/5, 0, 1/3)", "equivalent_wavevectors": 8, "frequency_cm-1": 55, "speed_km_per_s": 3.7, "lifetime_ps": 5.7, "percent_of_heat": 5.6}, {"branch": 5, "at": "q = (1/5, 0, 1/3)", "equivalent_wavevectors": 8, "frequency_cm-1": 82, "speed_km_per_s": 5.0, "lifetime_ps": 2.7, "percent_of_heat": 4.8}, {"branch": 2, "at": "q = (1/5, 1/5, 1/3)", "equivalent_wavevectors": 8, "frequency_cm-1": 63, "speed_km_per_s": 3.8, "lifetime_ps": 4.8, "percent_of_heat": 4.4}, {"branch": 5, "at": "q = (0, 0, 1/3)", "equivalent_wavevectors": 2, "frequency_cm-1": 64, "speed_km_per_s": 6.6, "lifetime_ps": 4.7, "percent_of_heat": 4.2}, {"branch": 3, "at": "q = (1/5, 0, 0)", "equivalent_wavevectors": 4, "frequency_cm-1": 66, "speed_km_per_s": 4.7, "lifetime_ps": 4.2, "percent_of_heat": 4.0}], "heat_capacity_weighted_anharmonic_linewidth_percent_of_frequency": 4.2, "cubic_forces_at_classical_thermal_displacements_percent_of_harmonic": 21, "four_phonon_percent_of_heat_carrying_phonons_scattering": 15, "tunnelling_percent_of_conductivity": 32}, "structure": {"cell": {"a": 6.814, "c": 12.411}, "sites": [["Y", "8b", 0.1243, 0.3527, 0.385], ["Ge", "8b", 0.0993, 0.1527, 0.8696], ["O", "4a", 0.196, 0.196, 0], ["O", "8b", 0.0313, 0.077, 0.6264], ["O", "8b", 0.0627, 0.6619, 0.3214], ["O", "8b", 0.143, 0.3151, 0.205]], "relaxed_in": "r²SCAN", "starting_structure": "a measured one from the Crystallography Open Database"}, "ground_state": {"method": "r²SCAN", "program": "dft", "energy_above_hull_meV_per_atom": 8, "magnetic_order": "none"}, "notes_on_the_results": {"notes": ["The conductivity would be 14% higher without four-phonon scattering, and unchanged in the relaxation-time approximation.", "Our own correction for the longest sound waves, which phono3py's mesh samples poorly, gives 16% of the conductivity.", "At 600 K its phonons are strongly damped. Heat then also shifts their frequencies, which is left out, and can change the value by a third or more.", "A separate calculation of its harmonic spectrum, by frozen waves, found no imaginary mode at its own wavevectors.", "The remaining notes are on the crystal's structure and ground state.", "The crystal lies 8 meV per atom above another structure of this formula, one from the Materials Project in space group Fd-3m."]}, "run_times": {"this_property": ["Drawing of randomly displaced supercells: 4 s on 4 vCPUs (Intel Xeon).", "r²SCAN single point, 40 runs: from 12 s (132 atoms, 2 k-points) to 94 s (220 atoms, 6 k-points) on 16 vCPUs (AMD EPYC), summing to 19 min.", "r²SCAN DFPT permittivity and Born charges with their ground state (44 atoms, 16 k-points, 16-point k-mesh for the density and further k-points of its own for the field's response): 40 s on 16 vCPUs (AMD EPYC).", "phono3py and FourPhonon, phonon Boltzmann transport with three-phonon scattering and randomly sampled four-phonon processes, after a fit of force constants to given forces (44 atoms, 75 three-phonon q-points): 6.8 min on 16 vCPUs (AMD EPYC).", "Together these used 7.2 vCPU-hours."]}}